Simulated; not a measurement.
{"series": "recombinative desorption, as the reaction changes (crystal: Ge; face: (001)-2×1; cover of the other sites: none; site: neighbouring atoms of two dimers in one row; site's atoms: Ge and Si)", "what_changes": "the reaction", "about": "These values are gathered from the members' own records, and the series may have further members that aren't given here. A pair of members is compared in the methods that have both. The methods disagree on it if two put it in opposite orders, each by more than any stated margin, and it's otherwise too close to tell if one is within that margin. Signs are counted likewise. A percentage is null where the mean size is within the margin. Agreement between methods doesn't show that they're right.", "quantities": [{"quantity": "the largest rise on the whole way from the reactants to the products, any desorption included, in eV", "methods_and_checks": ["Plane-wave PAW DFT on slabs in the DFT code, with no zero-point terms. A learned potential proposed the structures, r²SCAN+rVV10 converged them, and any other method is a single point on those. This sort of step missed our check against measurements. Against 6 measured barriers to the desorption of H₂ from Si, Ge and diamond, and of HCl and HBr from Ge, with zero-point terms added and the lowest of our mechanisms for each, r²SCAN+rVV10 was off by 0.33 eV on average (15% of their mean size), and too high in 4. On the same structures the error was 0.34 eV (15%) in HSE06-D3(BJ), 0.43 eV (19%) in rev-vdW-DF2, 0.49 eV (21%) in RPBE. Of 8 differences over 0.3 eV between those cases, r²SCAN+rVV10 had the right sign in 8, and was off by 0.63 eV (39%) on average. Most of the references rest on desorption peaks with an assumed prefactor, and are uncertain by about 15%. The largest misses, on diamond, are each for one mechanism. RPBE has no dispersion term, so can put a state that dispersion binds, as it does a large adsorbed molecule, far too high. The methods' agreement is therefore also counted without it."], "members": [{"member": "Cl* + H* → HCl(g), at neighbouring atoms of two dimers in one row (Ge–Cl and Si–H)", "note": "No saddle was found.", "r²SCAN+rVV10": 2.14, "HSE06-D3(BJ)": 2.06, "rev-vdW-DF2": 1.83, "RPBE": 1.51}, {"member": "H* + H* → H₂(g), at neighbouring atoms of two dimers in one row (Ge–H and Si–H)", "note": "Its own record lists a doubt.", "r²SCAN+rVV10": 1.8, "HSE06-D3(BJ)": 1.81, "rev-vdW-DF2": 1.53, "RPBE": 1.56}], "agreement": {"margin": 0.03, "all methods but RPBE": {"on_each_member's_sign": {"agree": 2, "disagree": 0}, "on_each_pair's_order": {"agree": 1, "disagree": 0}}, "all methods": {"on_each_member's_sign": {"agree": 2, "disagree": 0}, "on_each_pair's_order": {"agree": 0, "disagree": 1}}, "HSE06-D3(BJ) against r²SCAN+rVV10": {"on_each_member's_sign": {"agree": 2, "disagree": 0}, "on_each_pair's_order": {"agree": 1, "disagree": 0}, "mean_difference": -0.035, "mean_absolute_difference_as_percent_of_the_mean_size": 2.3, "mean_absolute_difference_in_changes_between_members_as_percent_of_their_mean_size": 26.5}, "rev-vdW-DF2 against r²SCAN+rVV10": {"on_each_member's_sign": {"agree": 2, "disagree": 0}, "on_each_pair's_order": {"agree": 1, "disagree": 0}, "mean_difference": -0.29, "mean_absolute_difference_as_percent_of_the_mean_size": 14.7, "mean_absolute_difference_in_changes_between_members_as_percent_of_their_mean_size": 11.8}, "RPBE against r²SCAN+rVV10": {"on_each_member's_sign": {"agree": 2, "disagree": 0}, "on_each_pair's_order": {"agree": 0, "disagree": 1}, "mean_difference": -0.435, "mean_absolute_difference_as_percent_of_the_mean_size": 22.1, "mean_absolute_difference_in_changes_between_members_as_percent_of_their_mean_size": 114.7}}}, {"quantity": "the reaction energy, in eV", "methods_and_checks": ["Plane-wave PAW DFT on slabs in the DFT code, with no zero-point terms. A learned potential proposed the structures, r²SCAN+rVV10 converged them, and any other method is a single point on those. This sort of step missed our check against measurements. Against 6 measured barriers to the desorption of H₂ from Si, Ge and diamond, and of HCl and HBr from Ge, with zero-point terms added and the lowest of our mechanisms for each, r²SCAN+rVV10 was off by 0.33 eV on average (15% of their mean size), and too high in 4. On the same structures the error was 0.34 eV (15%) in HSE06-D3(BJ), 0.43 eV (19%) in rev-vdW-DF2, 0.49 eV (21%) in RPBE. Of 8 differences over 0.3 eV between those cases, r²SCAN+rVV10 had the right sign in 8, and was off by 0.63 eV (39%) on average. Most of the references rest on desorption peaks with an assumed prefactor, and are uncertain by about 15%. The largest misses, on diamond, are each for one mechanism. RPBE has no dispersion term, so can put a state that dispersion binds, as it does a large adsorbed molecule, far too high. The methods' agreement is therefore also counted without it."], "members": [{"member": "Cl* + H* → HCl(g), at neighbouring atoms of two dimers in one row (Ge–Cl and Si–H)", "r²SCAN+rVV10": 2.14, "HSE06-D3(BJ)": 2.06, "rev-vdW-DF2": 1.83, "RPBE": 1.51}, {"member": "H* + H* → H₂(g), at neighbouring atoms of two dimers in one row (Ge–H and Si–H)", "note": "Its own record lists a doubt.", "r²SCAN+rVV10": 1.38, "HSE06-D3(BJ)": 1.3, "rev-vdW-DF2": 1.01, "RPBE": 0.86}], "agreement": {"margin": 0.03, "all methods but RPBE": {"on_each_member's_sign": {"agree": 2, "disagree": 0}, "on_each_pair's_order": {"agree": 1, "disagree": 0}}, "all methods": {"on_each_member's_sign": {"agree": 2, "disagree": 0}, "on_each_pair's_order": {"agree": 1, "disagree": 0}}, "HSE06-D3(BJ) against r²SCAN+rVV10": {"on_each_member's_sign": {"agree": 2, "disagree": 0}, "on_each_pair's_order": {"agree": 1, "disagree": 0}, "mean_difference": -0.08, "mean_absolute_difference_as_percent_of_the_mean_size": 4.5, "mean_absolute_difference_in_changes_between_members_as_percent_of_their_mean_size": 0.0}, "rev-vdW-DF2 against r²SCAN+rVV10": {"on_each_member's_sign": {"agree": 2, "disagree": 0}, "on_each_pair's_order": {"agree": 1, "disagree": 0}, "mean_difference": -0.34, "mean_absolute_difference_as_percent_of_the_mean_size": 19.3, "mean_absolute_difference_in_changes_between_members_as_percent_of_their_mean_size": 7.9}, "RPBE against r²SCAN+rVV10": {"on_each_member's_sign": {"agree": 2, "disagree": 0}, "on_each_pair's_order": {"agree": 1, "disagree": 0}, "mean_difference": -0.575, "mean_absolute_difference_as_percent_of_the_mean_size": 32.7, "mean_absolute_difference_in_changes_between_members_as_percent_of_their_mean_size": 14.5}}}]}